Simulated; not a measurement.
{"formula": "YPSe2S2", "space_group": "P-1", "property": "Seebeck coefficient against doping and temperature", "of": {"carriers": "holes"}, "method": {"name": "Boltzmann equation at a constant relaxation time, on r²SCAN's bands with spin–orbit coupling and without rVV10", "program": "The DFT code and BoltzTraP2 26.3.1", "known_error": "In our only tests with gaps over 1 eV in r²SCAN, on three oxides and TiCoSb, whose gaps reach 2.2 eV, it fell short of all 14 measured coefficients, typically by a third."}, "notes": ["BoltzTraP2 interpolated the bands from 440 k-points that symmetry leaves distinct, and misses further points near the edges by about 1 meV.", "Each mass is that of one parabolic band with as many holes and the same conductivity or Seebeck coefficient.", "The values without an axis are for grains of all orientations side by side. In so low a symmetry the axes are the conductivity's principal ones, which are found anew at each doping and temperature.", "While one sign of carrier conducts, the coefficient depends on how the relaxation time changes with energy, and not on its length. The second set of values has scattering in proportion to the density of states, which in doped crystals missed measurements by more, nearly always falling short, and sometimes had the wrong sign.", "The highest power factor is sought among the dopings of 10¹⁷ to 10²¹ per cm³ that give the coefficient the carriers' own sign, and leave the Fermi level within 0.5 eV of the gap.", "Doping only moves the Fermi level in the static crystal's bands, which is crude at 10²¹ per cm³. Phonon drag and polarons are left out, and whether the crystal can be so doped or so heated isn't calculated.", "The remaining notes are on the crystal's structure and ground state.", "The gap in r²SCAN+rVV10 is typically 20 to 30% too narrow, by our tests."], "caution": "Some of these results are doubtful; see the notes after them.", "values": {"net_doping_per_cm3": [1e+18, 1e+19, 1e+20, 1e+21], "seebeck_coefficient_microvolt_per_K": {"300 K": [635, 437, 246, 85], "600 K": [718, 520, 323, 135], "900 K": [754, 556, 358, 162]}, "seebeck_coefficient_with_scattering_by_density_of_states_microvolt_per_K": {"300 K": [568, 371, 188, 73], "600 K": [679, 481, 287, 118], "900 K": [729, 532, 335, 148]}, "seebeck_coefficient_by_axis_microvolt_per_K": {"best conducting": {"300 K": [648, 450, 257, 88], "600 K": [723, 525, 328, 135], "900 K": [754, 556, 357, 159]}, "second": {"300 K": [617, 420, 227, 67], "600 K": [698, 500, 303, 127], "900 K": [745, 548, 351, 176]}, "third": {"300 K": [632, 434, 246, 99], "600 K": [733, 534, 338, 143], "900 K": [766, 568, 368, 155]}}, "conductivity_over_relaxation_time_1e18_per_ohm_m_s": {"300 K": [0.013, 0.13, 1.3, 11], "600 K": [0.011, 0.11, 1.1, 9.8], "900 K": [0.0097, 0.097, 0.96, 8.9]}, "conductivity_over_relaxation_time_by_axis_1e18_per_ohm_m_s": {"best conducting": {"300 K": [0.019, 0.19, 1.9, 17], "600 K": [0.017, 0.17, 1.7, 16], "900 K": [0.015, 0.15, 1.5, 14]}, "second": {"300 K": [0.013, 0.13, 1.2, 8.0], "600 K": [0.0089, 0.089, 0.87, 7.1], "900 K": [0.0073, 0.073, 0.72, 6.6]}, "third": {"300 K": [0.0078, 0.078, 0.74, 6.3], "600 K": [0.0069, 0.069, 0.68, 6.4], "900 K": [0.0065, 0.065, 0.65, 5.9]}}, "undoped_seebeck_coefficient_microvolt_per_K": {"900 K": -402}, "undoped_seebeck_coefficient_with_scattering_by_density_of_states_microvolt_per_K": {"900 K": -694}, "undoped_seebeck_coefficient_by_axis_microvolt_per_K": {"best conducting": {"900 K": -525}, "second": {"900 K": -461}, "third": {"900 K": 370}}, "undoped_conductivity_over_relaxation_time_1e18_per_ohm_m_s": {"900 K": 0.00025}, "undoped_conductivity_over_relaxation_time_by_axis_1e18_per_ohm_m_s": {"best conducting": {"900 K": 0.00044}, "second": {"900 K": 0.00021}, "third": {"900 K": 8.6e-05}}, "undoped_carriers_of_each_sign_per_cm3": {"900 K": 7800000000000000.0}, "fermi_level_below_the_valence_band_top_eV": {"300 K": [-0.13, -0.07, 0.0, 0.1], "600 K": [-0.31, -0.19, -0.07, 0.08], "900 K": [-0.52, -0.34, -0.16, 0.05]}, "conductivity_mass_in_electron_masses": {"300 K": [2.1, 2.1, 2.2, 2.7], "600 K": [2.6, 2.6, 2.6, 2.9], "900 K": [2.9, 2.9, 2.9, 3.2]}, "seebeck_mass_in_electron_masses": {"300 K": [3.0, 3.0, 3.0, 3.0], "600 K": [2.9, 2.9, 2.8, 2.6], "900 K": [2.5, 2.5, 2.5, 2.3]}, "highest_power_factor_over_relaxation_time_1e10_W_per_m_K2_s": {"300 K": 9.6, "600 K": 19, "900 K": 24}, "doping_at_that_power_factor_per_cm3": {"300 K": 4e+20, "600 K": 6e+20, "900 K": 8e+20}, "seebeck_coefficient_at_that_power_factor_microvolt_per_K": {"300 K": 149, "600 K": 171, "900 K": 182}, "gap_of_these_bands_eV": 1.72}, "structure": {"cell": {"a": 6.529, "b": 6.708, "c": 7.061, "alpha": 87.33, "beta": 88.65, "gamma": 82.36}, "sites": [["Y", "2i", 0.2104, 0.2001, 0.0619], ["P", "2i", 0.3, 0.7634, 0.7973], ["Se", "2i", 0.1113, 0.5172, 0.7576], ["Se", "2i", 0.4324, 0.26, 0.3892], ["S", "2i", 0.0848, 0.0139, 0.7453], ["S", "2i", 0.3862, 0.7753, 0.0767]], "relaxed_in": "r²SCAN+rVV10", "starting_structure": "a calculated one from the Open Quantum Materials Database"}, "ground_state": {"method": "r²SCAN+rVV10", "program": "dft", "energy_above_hull_meV_per_atom": 13, "magnetic_order": "none"}, "notes_on_the_results": {"notes": ["The bands have a gap of 1.72 eV, against a gap of 1.72 eV without spin–orbit coupling.", "Within 0.3 eV of their top, the valence bands have maxima at a point near k = (0.47, 0, −0.22) (2 valleys) and at the zone-boundary point k = (0.5, 0, 0) (one valley, 0.16 eV lower). Here k is in the reciprocal axes of the conventional cell. Valleys with a barrier of under 15 meV between them count as one.", "The undoped values hang on the gap, and the coefficient above all on the assumption that electrons and holes have the same relaxation time. At 900 K they hold only for a perfect crystal, since a real one's defects can outnumber so few carriers. At 900 K the coefficient can be tens of μV/K off, since the sums count no state over 18 kT from the Fermi level. At 300 and 600 K the gap is too wide for the sums to give them.", "The remaining notes are on the crystal's structure and ground state.", "Another structure of this formula, one from OQMD in space group P-1 too but with its atoms arranged differently, lies 8 meV per atom below the crystal."]}, "run_times": {"this_property": ["r²SCAN single point (12 atoms, 36 k-points): 7 s on 4 vCPUs (AMD EPYC).", "r²SCAN single point (12 atoms, 144 k-points): 14 s on 16 vCPUs (AMD EPYC).", "r²SCAN single point with band energies, 3 runs (12 atoms, 36 k-points): from 8 s (bands at 45 k-points) to 10 s (bands at 132 k-points) on 16 vCPUs (AMD EPYC), summing to 27 s.", "r²SCAN+SOC single point with band energies, 3 runs (12 atoms, 36 k-points): from 47 s (bands at 117 k-points) to 3.8 min (bands at 289 k-points) on 16 vCPUs (Intel Xeon), summing to 5.4 min.", "BoltzTraP2, band interpolation and Boltzmann transport (12 atoms, 10 bands, 440 irreducible k-points): 6 s on 4 vCPUs (AMD EPYC).", "BoltzTraP2, band interpolation and search for valleys (12 atoms, 10 bands, 440 irreducible k-points): 4 s on 4 vCPUs (AMD EPYC).", "Together these used 98 vCPU-minutes."]}}